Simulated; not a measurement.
{"material": "amorphous SiO₂/largely crystalline HfO₂ with an oxide layer of 50% Na and 50% Tc, at 10.9×10¹⁴ cations/cm²", "family": "thinner and thicker dipole layers between amorphous silica and largely crystalline hafnia", "design": {"dopant": "Na", "codopant": "Tc", "share": 50, "cations": 12}, "added_cations_1e14_per_cm2": {"Na": 5.44, "Tc": 5.44}, "method": "Learned potentials made this structure. NEP89 quenched the two films, and PET-MAD relaxed them, and then, with every mass set to 25 u, melted the middle of the stack at 5000 K, held it at 3200 K for 4.5 ps, cooled it to 1400 K in 9 ps and then to 100 K, and relaxed it. r²SCAN at 500 eV (PAW, Γ point, dipole correction) then relaxed it for up to 12 steps, towards 0.12 eV/Å. Atoms tagged 0 stayed where the potentials put them, and those tagged 2 moved as one body. The undoped stacks' and crystalline oxides' values were calculated beforehand in the DFT code, with the same PAW files. A threshold shift is the vacuum step of a blank, which is the same stack with a layer of HfO₂, less this stack's. In trials with Tc alone, at eight cations a cell, no chain of bonds joined the silica to the hafnia in 8 of 11 cells. The shift of such a cell is that of two separate faces with the oxide between them, and not of a bonded gate stack. The blank's layer has as many cations as this one. What HSE06 adds to the blank is taken from a blank with eight. No cell was tested for whether bonds still join the silica to the hafnia.", "check_against_measurements": "At this dose the method failed its check. With La, Al and Y, mean shifts from the blank were 0.37 V off, where predicting no shift gives 0.29, though the three came out in the measured order. From the stack with no layer, which wasn't the check's zero, they were 0.20 V off. The measured values were interpolated or scaled from other doses, and the other elements and quantities are unchecked at this one. No measured shift was compared for Na. No measured shift was compared for Tc.", "limits": "There is no silicon channel, gate metal or fixed charge, and the layer was put at the interface by hand. The potentials have no explicit long-range electrostatics. PET-MAD's energies favour large dipoles more than r²SCAN's do, so it probably exaggerates differences between layers. The slab's free faces can set its gap. The melt's height is fixed by an assumed volume for each oxide, which the added thickness mostly repeats.", "note": "This is one small glass. Its step scatters from glass to glass by 0.6 to 1.2 V, depending on the layer, so only the mean of many is a prediction. A state's shares are as the DFT code divides it among the atoms, and another division would give other shares.", "zero_of_the_shifts": "The blank only adds HfO₂ to HfO₂, which should shift nothing, yet its vacuum step lies 0.41 ± 0.05 V from that of the stack with no layer, for an unknown cause. So the zero of these shifts is unsure by about that much, and those from the blank were mostly more negative than the measured ones.", "r2SCAN": {"vacuum_step_hafnia_less_silica_eV": 0.898, "slab_gap_eV": 0.725, "highest_filled_state_shares": {"O": 0.94, "Si": 0.0, "Hf": 0.04, "Na": 0.01, "Tc": 0.0}, "lowest_empty_state_shares": {"O": 0.49, "Si": 0.01, "Hf": 0.0, "Na": 0.01, "Tc": 0.49}, "threshold_shift_V": -3.22, "largest_force_left_eV_per_angstrom": 0.081, "dopants": {"Na": {"effective_coordination_number": 4.47, "oxygen_bond_angstrom": 2.395, "share_of_its_oxygens_on_Si": 0.32, "share_of_its_oxygens_on_Hf": 0.25}, "Tc": {"effective_coordination_number": 3.92, "oxygen_bond_angstrom": 1.73, "share_of_its_oxygens_on_Si": 0.12, "share_of_its_oxygens_on_Hf": 0.28}}, "Si_O_Si_bridges": 45, "oxygens_on_one_Si": 6, "O_O_bonds": 0}, "structure_from_the_learned_potentials": {"cell_angstrom": [10.5, 10.5, 32.0], "elements": "O O O O O Si Si O Si Si Si Si O O O O O O Si O O O Si O Si Si O Si Si O O O O O O Si O O O O Si O O O O Si Si Si O O O Si Si Si O O O O O O O Si O O O Si O O Si Si O O Hf Hf O Hf Hf O Hf O O O O O Hf O O O O Hf O O Hf Hf Hf Hf Hf O Hf O O Hf Hf O O O O O O O O Hf O O Hf O Hf O O O O O Hf O O Hf O O O O O Hf O O O O Hf O Hf O O O Hf O O O Na Na Tc O O O O O O O O O O Tc Tc O O Na O O O O Na O O O O Tc Na O Tc Tc O Na", "tags": "111000101010110100111100010011000101110011101011010100111101110001110000212121122211121111122121111122212111222222222221211111122122211121121222111111111111111111111111111111111111", "positions_angstrom": [[7.336, 0.843, 9.491], [1.33, 9.015, 10.436], [10.263, 8.429, 12.431], [3.056, 2.138, 5.213], [9.836, 2.84, 7.505], [6.588, 8.017, 8.462], [1.045, 7.906, 11.6], [6.633, 6.939, 7.258], [2.808, 9.48, 9.986], [5.746, 5.693, 6.77], [4.864, 5.469, 11.906], [9.728, 3.36, 5.951], [8.982, 9.666, 10.529], [3.622, 1.554, 13.049], [7.892, 8.933, 8.308], [3.276, 0.291, 10.795], [4.562, 0.267, 6.38], [6.863, 2.815, 7.446], [7.948, 5.866, 11.456], [2.17, 2.938, 11.311], [7.715, 2.58, 11.456], [5.915, 7.157, 9.648], [1.737, 2.535, 6.046], [1.404, 1.349, 7.122], [3.181, 6.99, 6.626], [4.253, 6.993, 9.621], [0.522, 5.616, 8.455], [4.098, 9.515, 7.247], [8.788, 8.807, 11.889], [4.205, 9.479, 12.943], [2.936, 9.624, 8.398], [5.341, 8.984, 8.136], [10.031, 4.957, 6.076], [10.492, 3.987, 10.263], [1.696, 6.51, 6.224], [0.611, 2.658, 10.925], [3.995, 5.689, 10.53], [2.248, 7.709, 12.616], [3.284, 7.019, 8.26], [5.412, 4.876, 8.131], [4.231, 0.352, 12.112], [0.531, 1.634, 9.629], [6.427, 5.294, 11.52], [1.871, 3.975, 6.815], [4.251, 4.104, 12.555], [6.883, 3.196, 5.851], [10.349, 5.535, 9.915], [3.055, 3.031, 12.654], [3.531, 8.483, 6.124], [8.217, 5.376, 18.354], [0.426, 2.668, 5.09], [3.678, 7.949, 13.396], [5.512, 3.273, 8.246], [0.095, 1.511, 8.078], [3.8, 8.294, 10.446], [7.893, 7.486, 11.706], [0.65, 6.514, 10.885], [8.706, 5.761, 9.938], [6.562, 4.777, 5.721], [5.708, 0.782, 11.613], [8.128, 9.671, 13.105], [8.447, 10.231, 9.11], [9.449, 0.382, 7.98], [4.343, 6.039, 6.046], [8.344, 2.953, 5.243], [6.617, 1.736, 10.682], [5.679, 2.768, 9.763], [4.683, 6.75, 12.882], [0.892, 5.282, 6.916], [4.426, 1.811, 6.004], [4.299, 2.592, 7.427], [5.72, 2.302, 5.156], [7.428, 1.754, 26.479], [0.606, 8.219, 22.783], [2.176, 0.611, 26.899], [9.552, 5.91, 20.349], [3.928, 1.761, 26.479], [0.721, 5.665, 15.468], [7.741, 9.034, 19.166], [2.172, 5.864, 26.907], [0.425, 3.014, 24.9], [9.176, 8.304, 26.848], [5.786, 4.135, 23.173], [7.501, 1.502, 22.052], [5.649, 0.341, 21.63], [5.68, 0.61, 26.902], [5.814, 10.009, 18.729], [5.483, 7.038, 22.708], [2.216, 9.474, 23.252], [5.542, 6.001, 20.892], [7.653, 6.369, 21.642], [0.423, 5.539, 25.092], [3.923, 7.014, 26.477], [2.161, 5.648, 21.193], [9.176, 9.672, 25.37], [7.28, 8.01, 22.78], [7.593, 3.49, 22.257], [7.276, 9.336, 21.196], [9.236, 0.098, 21.491], [0.339, 9.419, 21.259], [9.173, 5.862, 26.91], [0.425, 1.757, 26.48], [5.677, 9.675, 25.374], [4.231, 9.596, 21.104], [5.675, 5.866, 26.906], [9.815, 3.674, 14.43], [4.073, 0.172, 16.638], [4.212, 1.557, 22.288], [7.428, 0.289, 25.082], [5.675, 3.052, 26.854], [9.176, 3.049, 26.862], [2.175, 9.678, 25.37], [2.172, 8.305, 26.842], [0.424, 8.265, 24.89], [7.426, 7.011, 26.479], [0.424, 0.292, 25.084], [9.175, 4.421, 25.387], [7.435, 3.012, 24.901], [5.672, 8.307, 26.848], [1.542, 3.637, 21.027], [3.926, 8.266, 24.89], [9.097, 9.158, 23.158], [0.292, 3.369, 22.528], [2.144, 4.243, 23.286], [6.496, 4.081, 20.529], [3.846, 8.272, 22.569], [10.454, 1.5, 22.19], [7.43, 8.261, 24.892], [3.924, 5.538, 25.094], [6.242, 5.798, 16.381], [3.929, 0.292, 25.086], [5.675, 4.426, 25.384], [2.177, 3.052, 26.854], [3.041, 0.515, 19.104], [9.057, 7.69, 19.583], [2.272, 6.995, 22.774], [0.424, 7.013, 26.476], [4.006, 4.567, 21.16], [3.952, 3.391, 22.783], [9.174, 0.606, 26.9], [9.116, 4.193, 23.365], [7.427, 5.538, 25.093], [2.172, 4.425, 25.383], [3.927, 3.014, 24.897], [9.212, 3.941, 20.984], [0.9, 3.128, 16.604], [3.746, 6.711, 16.647], [2.537, 10.093, 15.032], [6.832, 6.278, 17.907], [5.37, 5.318, 18.758], [3.442, 8.002, 14.94], [8.5, 1.427, 14.003], [5.734, 9.551, 23.252], [7.397, 7.878, 17.375], [2.03, 3.469, 13.866], [8.877, 5.071, 12.463], [6.303, 7.338, 19.439], [0.918, 5.757, 19.615], [0.022, 10.283, 14.968], [5.477, 3.253, 19.076], [1.564, 4.206, 15.471], [3.848, 3.214, 18.599], [7.986, 10.292, 16.073], [8.389, 3.458, 9.335], [7.22, 3.684, 13.864], [8.823, 0.129, 19.557], [9.005, 8.05, 15.072], [3.742, 6.987, 20.787], [1.442, 3.349, 18.87], [3.068, 4.597, 16.134], [6.407, 3.023, 17.707], [3.533, 8.447, 18.126], [10.231, 2.275, 12.177], [8.675, 2.985, 13.327], [2.171, 0.414, 21.369], [5.625, 1.752, 19.97], [4.12, 10.035, 18.215], [8.925, 9.722, 14.803], [0.058, 6.38, 21.986], [8.543, 5.779, 14.674]]}, "structure_after_r2SCAN": {"cell_angstrom": [10.5, 10.5, 32.0], "elements": "O O O O O Si Si O Si Si Si Si O O O O O O Si O O O Si O Si Si O Si Si O O O O O O Si O O O O Si O O O O Si Si Si O O O Si Si Si O O O O O O O Si O O O Si O O Si Si O O Hf Hf O Hf Hf O Hf O O O O O Hf O O O O Hf O O Hf Hf Hf Hf Hf O Hf O O Hf Hf O O O O O O O O Hf O O Hf O Hf O O O O O Hf O O Hf O O O O O Hf O O O O Hf O Hf O O O Hf O O O Na Na Tc O O O O O O O O O O Tc Tc O O Na O O O O Na O O O O Tc Na O Tc Tc O Na", "tags": "111000101010110100111100010011000101110011101011010100111101110001110000212121122211121111122121111122212111222222222221211111122122211121121222111111111111111111111111111111111111", "positions_angstrom": [[7.322, 0.826, 9.469], [1.36, 9.076, 10.475], [10.268, 8.423, 12.427], [3.056, 2.138, 5.213], [9.836, 2.84, 7.505], [6.588, 8.017, 8.462], [1.079, 7.944, 11.62], [6.633, 6.939, 7.258], [2.841, 9.498, 9.996], [5.746, 5.693, 6.77], [4.887, 5.475, 11.901], [9.728, 3.36, 5.951], [8.997, 9.658, 10.514], [3.684, 1.568, 13.032], [7.892, 8.933, 8.308], [3.361, 0.297, 10.785], [4.562, 0.267, 6.38], [6.863, 2.815, 7.446], [7.973, 5.867, 11.476], [2.197, 2.933, 11.327], [7.785, 2.6, 11.371], [5.916, 7.16, 9.646], [1.737, 2.535, 6.046], [1.404, 1.349, 7.122], [3.181, 6.99, 6.626], [4.254, 6.985, 9.621], [0.522, 5.616, 8.455], [4.098, 9.515, 7.247], [8.796, 8.808, 11.881], [4.299, 9.468, 12.912], [2.936, 9.624, 8.398], [5.341, 8.984, 8.136], [10.031, 4.957, 6.076], [10.546, 4.022, 10.286], [1.696, 6.51, 6.224], [0.638, 2.678, 10.933], [4.016, 5.673, 10.519], [2.278, 7.762, 12.642], [3.284, 7.019, 8.26], [5.412, 4.876, 8.131], [4.298, 0.36, 12.124], [0.525, 1.662, 9.629], [6.451, 5.297, 11.512], [1.871, 3.975, 6.815], [4.272, 4.12, 12.552], [6.883, 3.196, 5.851], [10.388, 5.563, 9.935], [3.095, 3.029, 12.667], [3.531, 8.483, 6.124], [8.655, 5.806, 18.474], [0.426, 2.668, 5.09], [3.728, 7.982, 13.406], [5.512, 3.273, 8.246], [0.095, 1.511, 8.078], [3.798, 8.282, 10.438], [7.9, 7.488, 11.695], [0.713, 6.558, 10.867], [8.745, 5.777, 9.962], [6.562, 4.777, 5.721], [5.773, 0.803, 11.628], [8.135, 9.684, 13.073], [8.446, 10.23, 9.108], [9.449, 0.382, 7.98], [4.343, 6.039, 6.046], [8.344, 2.953, 5.243], [6.65, 1.749, 10.668], [5.681, 2.765, 9.759], [4.7, 6.768, 12.85], [0.892, 5.282, 6.916], [4.426, 1.811, 6.004], [4.299, 2.592, 7.427], [5.72, 2.302, 5.156], [7.84, 2.252, 26.532], [1.016, 8.721, 22.84], [2.587, 1.109, 26.951], [9.953, 6.37, 20.411], [4.339, 2.259, 26.531], [0.729, 5.812, 15.132], [8.14, 9.467, 19.238], [2.584, 6.362, 26.959], [0.836, 3.512, 24.953], [9.587, 8.802, 26.901], [6.188, 4.644, 23.207], [7.892, 1.991, 22.115], [6.064, 0.823, 21.743], [6.091, 1.109, 26.955], [6.171, 10.336, 18.502], [5.888, 7.53, 22.739], [2.625, 9.975, 23.292], [5.922, 6.467, 20.951], [8.046, 6.814, 21.698], [0.834, 6.038, 25.144], [4.334, 7.512, 26.529], [2.56, 6.145, 21.244], [9.587, 10.17, 25.422], [7.69, 8.479, 22.837], [8.002, 3.968, 22.389], [7.655, 9.797, 21.239], [9.638, 0.569, 21.535], [0.749, 9.917, 21.303], [9.584, 6.36, 26.962], [0.836, 2.255, 26.532], [6.088, 10.174, 25.426], [4.661, 10.094, 21.164], [6.086, 6.365, 26.958], [9.773, 3.662, 14.471], [4.296, 0.413, 16.481], [4.644, 2.091, 22.287], [7.839, 0.787, 25.134], [6.086, 3.551, 26.906], [9.588, 3.547, 26.914], [2.586, 10.176, 25.423], [2.583, 8.804, 26.895], [0.836, 8.764, 24.942], [7.837, 7.51, 26.531], [0.836, 0.791, 25.136], [9.586, 4.92, 25.44], [7.846, 3.51, 24.953], [6.083, 8.805, 26.901], [1.983, 4.09, 21.097], [4.337, 8.764, 24.943], [9.498, 9.645, 23.191], [0.701, 3.844, 22.58], [2.547, 4.764, 23.336], [6.877, 4.458, 20.583], [4.251, 8.771, 22.625], [10.829, 1.987, 22.234], [7.841, 8.759, 24.945], [4.336, 6.037, 25.146], [6.752, 6.2, 16.389], [4.34, 0.79, 25.139], [6.087, 4.925, 25.436], [2.588, 3.55, 26.906], [3.491, 0.868, 19.033], [9.482, 8.174, 19.669], [2.684, 7.5, 22.818], [0.835, 7.512, 26.528], [4.405, 5.062, 21.22], [4.342, 3.898, 22.845], [9.585, 1.104, 26.952], [9.537, 4.692, 23.424], [7.838, 6.036, 25.145], [2.584, 4.923, 25.435], [4.338, 3.512, 24.949], [9.611, 4.416, 21.057], [1.054, 3.519, 16.662], [4.273, 6.879, 16.71], [2.412, 9.798, 15.555], [7.269, 6.685, 17.958], [5.837, 5.732, 18.772], [3.526, 7.986, 14.954], [8.527, 1.404, 13.916], [6.153, 10.026, 23.317], [7.91, 8.26, 17.464], [2.091, 3.47, 13.902], [8.913, 5.083, 12.483], [6.712, 7.767, 19.473], [1.317, 6.192, 19.646], [0.126, 10.365, 14.84], [6.016, 3.595, 19.143], [1.678, 4.445, 15.393], [4.389, 3.64, 18.643], [8.141, 10.483, 16.025], [8.421, 3.507, 9.321], [7.205, 3.635, 13.76], [9.203, 0.577, 19.594], [9.066, 8.182, 15.068], [4.153, 7.472, 20.822], [1.867, 3.907, 18.928], [3.167, 5.002, 15.94], [6.983, 3.451, 17.784], [3.845, 8.76, 18.062], [10.262, 2.316, 12.195], [8.697, 2.992, 13.317], [2.597, 0.902, 21.368], [6.142, 2.043, 19.918], [4.47, 10.347, 18.082], [9.009, 9.844, 14.744], [0.482, 6.877, 22.021], [8.734, 5.858, 14.738]]}, "run_times": ["melt and quench of 2 cells with the learned potential PET-MAD, 64 runs (180 atoms): 3,535 to 6,091 s each on 4 vCPUs (AMD EPYC).", "r²SCAN relaxation, 128 runs (180 atoms): 208 to 1,401 s each on 16 vCPUs (AMD EPYC, Intel Xeon).", "HSE06 single point (180 atoms): 2,008 s on 16 vCPUs (AMD EPYC)."]}